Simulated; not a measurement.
{"series": "Knocking Si, kicked with any ligands of its own, off a rearranged form of amorphous SiO₂ with OH, along the normal, after a modification (OH replaced by F)", "what_changes": "the coverage, and with it the site", "about": "These values are gathered from the members' own records, and the series may have further members that aren't given here. A pair of members is compared in the methods that have both. The methods disagree on it if two put it in opposite orders, each by more than any stated margin, and it's otherwise too close to tell if one is within that margin. Signs are counted likewise. A percentage is null where the mean size is within the margin. Agreement between methods doesn't show that they're right.", "quantities": [{"quantity": "the least kick that takes it off, in eV", "methods_and_checks": ["Molecular dynamics in r²SCAN in VASP, on few k-points, with each threshold found to within 3%. Where surfaces are compared, each has one site, chosen for its few bonds to the host, and beside a foreign atom if any is. It needn't be the easiest site. A group's atoms all get the same velocity, and the threshold for a recoil of just one of them could be quite different. A sample was searched again in other functionals. Three thresholds in r²SCAN were checked against electron-beam damage. A threshold's largest part is the energy to free an atom, which was checked by 24 elements' cohesive energies, without zero-point or spin–orbit terms. In r²SCAN those are a mean of 0.36 eV (6%) off, and the differences between elements 0.51 eV (25%), of which 94% have the right sign. The three thresholds meet the marks that were set beforehand, and those differences miss theirs, of 20%. Neither check has a surface of this sort, so it's unchecked."], "members": [{"member": "none: Si(OH) from atom 64, with 3 bonds to O", "note": "After a weaker kick it comes back while moving fast sideways, and might then bounce off.", "r²SCAN": 25.0}, {"member": "1 in the cell, or 0.7 per nm²: SiF from atom 63, with 3 bonds to O", "note": "SiFO leaves.", "r²SCAN": 24.7}]}, {"quantity": "the frozen removal energy, in eV", "methods_and_checks": ["In VASP, on few k-points. The energy to take the kicked atoms far away with every atom frozen, theirs and the slab's, as single points on the r²SCAN structure. The slab and the free atoms are each neutral, and each the lowest that a few starting spins led to. The other methods start from r²SCAN's electronic states, and only rVV10 has long-range dispersion. Nothing relaxes, so it's more than a desorption energy. It can't be measured."], "members": [{"member": "none: Si(OH) from atom 64, with 3 bonds to O", "r²SCAN": 15.64, "r²SCAN+rVV10": 15.79, "PBEsol": 15.79, "RPBE": 14.26, "HSE06": 15.56}, {"member": "1 in the cell, or 0.7 per nm²: SiF from atom 63, with 3 bonds to O", "r²SCAN": 15.9, "r²SCAN+rVV10": 16.06, "PBEsol": 16.04, "RPBE": 14.49, "HSE06": 15.77}], "agreement": {"margin": 0.1, "all methods": {"on_each_member's_sign": {"agree": 2, "disagree": 0}, "on_each_pair's_order": {"agree": 1, "disagree": 0}}, "r²SCAN+rVV10 against r²SCAN": {"on_each_member's_sign": {"agree": 2, "disagree": 0}, "on_each_pair's_order": {"agree": 1, "disagree": 0}, "mean_difference": 0.155, "mean_absolute_difference_as_percent_of_the_mean_size": 1.0, "mean_absolute_difference_in_changes_between_members_as_percent_of_their_mean_size": 3.8}, "PBEsol against r²SCAN": {"on_each_member's_sign": {"agree": 2, "disagree": 0}, "on_each_pair's_order": {"agree": 1, "disagree": 0}, "mean_difference": 0.145, "mean_absolute_difference_as_percent_of_the_mean_size": 0.9, "mean_absolute_difference_in_changes_between_members_as_percent_of_their_mean_size": 3.8}, "RPBE against r²SCAN": {"on_each_member's_sign": {"agree": 2, "disagree": 0}, "on_each_pair's_order": {"agree": 1, "disagree": 0}, "mean_difference": -1.4, "mean_absolute_difference_as_percent_of_the_mean_size": 8.8, "mean_absolute_difference_in_changes_between_members_as_percent_of_their_mean_size": 11.5}, "HSE06 against r²SCAN": {"on_each_member's_sign": {"agree": 2, "disagree": 0}, "on_each_pair's_order": {"agree": 1, "disagree": 0}, "mean_difference": -0.105, "mean_absolute_difference_as_percent_of_the_mean_size": 0.7, "mean_absolute_difference_in_changes_between_members_as_percent_of_their_mean_size": 19.2}}}]}